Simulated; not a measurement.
{"reaction": "Mg(NEt2)2 → Mg(NEt2) + NEt2", "what": "Loss of NEt2 from bis(diethylamido)magnesium as a radical, in the gas", "ligands": {"NEt2": "diethylamido"}, "about": "Each species is calculated as one uncharged molecule in vacuum, in its lowest form found, whatever its form in a real solid, liquid or vapour. Molecules are chosen to fill series, and some have never been made.", "series": ["Loss of NEt2 from M(NEt2)2 as a radical, in the gas", "Loss of X from MgX2 as a radical, in the gas", "Loss of NEt2 from Mg(NEt2)Z as a radical, in the gas"], "method": {"program": "The DFT code, in Gaussian basis sets, with all electrons and scalar relativity (X2C).", "structures": "Shapes, conformers and spins were searched with the learned potential OrbMol-v2. The lowest few of each spin were then relaxed in PBE0-D3(BJ), which also gave the harmonic vibrations. That used x2c-TZVPPall on C and H, and the energies' basis on other atoms.", "energies": "Single points on those structures, each with a search for lower electronic states, in x2c-TZVPPall (quadruple zeta from K on) with added diffuse functions, and with no counterpoise correction. Open shells are unrestricted, and so is a singlet where that lowers it. Each species has the spin that is lowest in ωB97M-V, which is the main method. ωB97M(2) is a double hybrid.", "CCSD(T)": "On restricted Hartree–Fock orbitals, in x2c-TZVPPall, plus MP2's change on going to x2c-QZVPPall with added diffuse functions. Hf to Hg instead have cc-pwCVTZ-PP and cc-pwCVQZ-PP, with core potentials. The valence is correlated, with any shells just under it, and the rest is frozen. It isn't extrapolated to a complete basis.", "thermal_terms": "An ideal gas at 1 bar, of rigid rotors with PBE0-D3(BJ)'s unscaled harmonic vibrations. The entropy of modes under about 100 cm⁻¹ is damped by Grimme's formula. Only one conformer counts, so entropies and free energies of floppy molecules are rough. All the methods share these terms, and the spin–orbit shift.", "charges_and_bond_orders": "Intrinsic charges and spin populations come from the DFT code's own form of intrinsic atomic orbitals, and bond orders are Wiberg–Mayer indices in similar orbitals.", "spin_orbit_coupling": "Only degenerate radicals' first-order lowering is counted, from their PBE0 orbitals, or for a free atom from the DFT code's built-in PBE atom."}, "check_against_measurements": "This reaction counts as unchecked, as the check had too few cases like it. On 36 measured main-group bond enthalpies (nearly all to H, halogens or alkyls, and none of them to Ga or In), ωB97M-V is off by a mean of 10 kJ/mol (3.1%), and passes the marks that were set beforehand.", "check_of_the_search": "Of 139 random reactions that were searched again, with 2.5 times the effort and other random starts, 0 of 263 species and 2 of 32 saddles came out over 4 kJ/mol lower. The largest fall in a barrier was 41 kJ/mol (13%). The reaction enthalpies moved by a mean of 0.1 kJ/mol (0.04%). That leaves out 1 whose repeat hadn't ended.", "products_less_reactants": {"enthalpy_at_298_K_kJ_per_mol": {"ωB97M-V": 306.2, "PBE0-D3(BJ)": 280.4, "r²SCAN-D4": 271.3, "ωB97M(2)": 293.8, "CCSD(T)": 306.4}, "agreement": "The 5 values agree on its sign. They span 35 kJ/mol, or 11% of ωB97M-V's.", "its_parts_kJ_per_mol": {"ωB97M-V electronic energy": 314.8, "spin–orbit shift": 0.0, "PBE0-D3(BJ) zero-point energy": -8.1, "heating to 298 K": -0.5}, "PBE0-D3(BJ)_entropy_at_298_K_J_per_mol_K": 179, "ωB97M-V_Gibbs_energy_at_1_bar_kJ_per_mol": {"298 K": 253, "500 K": 214, "700 K": 175}, "D3(BJ)_dispersion's_part_of_PBE0's_value_kJ_per_mol": 14.7}, "the_broken_bond_in_PBE0-D3(BJ)": {"ligand": "NEt2", "distances_Å": {"Mg–N": 1.909}, "bond_order": 0.39, "relaxed_force_constant_N_per_m": 251, "ligand's_intrinsic_charge_e": -0.79, "ligand's_Bader_charge_e": -0.84, "electronic_energy_to_part_the_unrelaxed_fragments_kJ_per_mol": 291, "their_relaxation_afterwards_kJ_per_mol": {"the rest": -1, "the ligand": -3}}, "ceilings_on_the_rate": {"method": "A rough ceiling, as no path was searched: the equilibrium constant, times the rate at which the two products would rejoin if every collision of hard spheres 5 Å across did so, and at most kT/h. A barrier to rejoining, a change of spin or the need to line up makes the real rate lower, perhaps by powers of ten. It's the forward rate alone, in the high-pressure limit, so a small molecule at a reactor's pressure can be far slower, and a surface far faster. The rates aren't checked against measurements, and an error of 10 kJ/mol changes one 8-fold at 300 °C. The methods share their entropies, whose error can be tenfold too, and isn't in the spread.", "200 °C": {"log10_of_the_rate_per_s": {"ωB97M-V": -14.4, "PBE0-D3(BJ)": -11.6, "r²SCAN-D4": -10.6, "ωB97M(2)": -13.0, "CCSD(T)": -14.4}, "spread_across_methods_in_powers_of_ten": 3.9, "in_ωB97M-V": {"set_by": "the products' parting", "ΔH_kJ_per_mol": 305, "log10_of_the_prefactor_of_exp(−ΔH/RT)_per_s": 19.2}}, "300 °C": {"log10_of_the_rate_per_s": {"ωB97M-V": -8.5, "PBE0-D3(BJ)": -6.1, "r²SCAN-D4": -5.3, "ωB97M(2)": -7.3, "CCSD(T)": -8.5}, "spread_across_methods_in_powers_of_ten": 3.2, "in_ωB97M-V": {"set_by": "the products' parting", "ΔH_kJ_per_mol": 303, "log10_of_the_prefactor_of_exp(−ΔH/RT)_per_s": 19.2}}, "400 °C": {"log10_of_the_rate_per_s": {"ωB97M-V": -4.3, "PBE0-D3(BJ)": -2.3, "r²SCAN-D4": -1.6, "ωB97M(2)": -3.3, "CCSD(T)": -4.3}, "spread_across_methods_in_powers_of_ten": 2.7, "in_ωB97M-V": {"set_by": "the products' parting", "ΔH_kJ_per_mol": 302, "log10_of_the_prefactor_of_exp(−ΔH/RT)_per_s": 19.2}}}, "species": [{"species": "Mg(NEt2)2", "name": "bis(diethylamido)magnesium", "formula": "C8H20MgN2", "spin": "singlet", "starts_relaxed": {"by the learned potential": 72, "by DFT, until clearly higher": 2}, "in_PBE0-D3(BJ)": {"bonds_to_the_centre": [{"ligand": "NEt2", "count": 2, "distances_Å": {"Mg–N": 1.909}, "bond_order": 0.39, "relaxed_force_constant_N_per_m": 251, "ligand's_intrinsic_charge_e": -0.79}], "angles_degrees": {"N–Mg–N": [180]}, "centre's_charge_e": {"intrinsic": 1.58, "Bader": 1.68}, "dipole_moment_D": 0.0, "highest_filled_level_eV": -5.26, "orbital_gap_eV": 4.88, "zero_point_energy_kJ_per_mol": 720.4, "entropy_at_298_K_J_per_mol_K": 525, "strongest_harmonic_infrared_bands_[cm⁻¹,km/mol]": [[1227, 355], [2921, 331], [2925, 544], [3010, 145], [3070, 144]], "atoms_Å": "Mg 0.000 0.000 0.000; C -1.772 1.587 1.885; C -0.408 2.248 1.867; N 0.495 1.547 1.003; C 1.806 2.127 0.965; C 2.714 1.362 0.024; H -2.477 2.116 2.527; H -2.207 1.562 0.879; H -1.701 0.559 2.260; H -0.022 2.291 2.901; H -0.528 3.301 1.555; H 1.769 3.182 0.642; H 2.267 2.144 1.969; H 2.323 1.387 -1.000; H 2.808 0.315 0.336; H 3.721 1.780 -0.006; C -0.185 -0.226 -3.022; C -0.567 -1.569 -2.434; N -0.495 -1.547 -1.003; C -0.831 -2.804 -0.400; C -0.758 -2.722 1.111; H -0.249 -0.220 -4.111; H -0.850 0.565 -2.655; H 0.846 0.036 -2.756; H 0.098 -2.343 -2.858; H -1.582 -1.833 -2.782; H -0.157 -3.609 -0.745; H -1.847 -3.128 -0.689; H 0.250 -2.441 1.439; H -0.997 -3.674 1.587; H -1.469 -1.981 1.495"}}, {"species": "Mg(NEt2)", "name": "(diethylamido)magnesium", "formula": "C4H10MgN", "spin": "doublet", "⟨S²⟩_in_ωB97M-V": 0.751, "starts_relaxed": {"by the learned potential": 32, "by DFT, until clearly higher": 2}, "in_PBE0-D3(BJ)": {"bonds_to_the_centre": [{"ligand": "NEt2", "count": 1, "distances_Å": {"Mg–N": 1.935}, "bond_order": 0.38, "relaxed_force_constant_N_per_m": 216, "ligand's_intrinsic_charge_e": -0.86}], "centre's_charge_e": {"intrinsic": 0.86, "Bader": 0.85}, "centre's_intrinsic_spin_population": 0.85, "dipole_moment_D": 0.64, "highest_filled_level_eV": -4.96, "orbital_gap_eV": 2.86, "zero_point_energy_kJ_per_mol": 359.7, "entropy_at_298_K_J_per_mol_K": 367, "strongest_harmonic_infrared_bands_[cm⁻¹,km/mol]": [[1212, 134], [1485, 63], [2921, 144], [2926, 261], [3119, 84]], "atoms_Å": "Mg 0.000 0.000 0.000; C -0.176 2.411 -1.937; C -1.583 1.988 -1.570; N -1.594 0.868 -0.670; C -2.932 0.472 -0.326; C -2.952 -0.709 0.622; H 0.389 2.710 -1.046; H 0.363 1.595 -2.432; H -0.174 3.261 -2.621; H -2.108 2.854 -1.130; H -2.134 1.754 -2.498; H -3.484 1.308 0.139; H -3.510 0.209 -1.230; H -3.971 -1.005 0.878; H -2.438 -0.467 1.560; H -2.463 -1.581 0.173"}}, {"species": "NEt2", "name": "diethylaminyl radical", "formula": "C4H10N", "smiles": "CC[N]CC", "spin": "doublet", "⟨S²⟩_in_ωB97M-V": 0.754}], "run_times": ["search over shapes, conformers and spins, with the learned potential OrbMol-v2, 3 runs (15 to 31 atoms): 29 to 329 s each on 4 vCPUs (AMD EPYC).", "PBE0-D3(BJ) relaxations and vibrations, in the DFT code (31 atoms): 196 s on 16 vCPUs (AMD EPYC).", "single points in four functionals, with PBE0's charges and bond orders, in the DFT code (31 atoms): 127 s on 16 vCPUs (AMD EPYC).", "PBE0-D3(BJ) relaxations and vibrations, in the DFT code (16 atoms): 155 s on 8 vCPUs (AMD EPYC).", "single points in four functionals, with PBE0's charges and bond orders, in the DFT code (16 atoms): 75 s on 8 vCPUs (AMD EPYC).", "PBE0-D3(BJ) relaxations and vibrations, in the DFT code (15 atoms): 48 s on 4 vCPUs (AMD EPYC).", "single points in four functionals, with PBE0's charges and bond orders, in the DFT code (15 atoms): 64 s on 4 vCPUs (AMD EPYC).", "CCSD(T) in a triple-zeta basis, and MP2 in a quadruple-zeta one, in the DFT code (31 atoms): 51 s on one H200.", "CCSD(T) in a triple-zeta basis, and MP2 in a quadruple-zeta one, in the DFT code, 2 runs (15 to 16 atoms): 129 to 445 s each on 16 vCPUs (AMD EPYC, Intel Xeon).", "PBE0-D3(BJ) single points of the two unrelaxed fragments, in the DFT code (16 atoms): 14 s on 8 vCPUs (AMD EPYC)."]}